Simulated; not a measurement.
{"formula": "Ag3Cl8", "space_group": "C2/m", "property": "orbital make-up of the electronic states", "method": {"name": "r²SCAN+rVV10, with Löwdin's projections of the states", "program": "our DFT code", "known_error": "In our tests on 61 crystals, our DFT code and VASP agreed within 0.05 eV on a centre and 1 point on a share nine times in ten, but another choice of orbitals often changes a share by 10 to 60% of itself, and typically moves a centre by 0.1 eV, or by 0.3 for an early metal's d and 0.7 for a metal's p."}, "notes": ["Our DFT code projects the states on free atoms' orbitals, made orthogonal by Löwdin's method, and our own script averages over energy, so counts and shares are approximate.", "A shell's centre is the mean energy of the middle 80% of its filled states, over all its element's atoms, and its marks are the means around their 10% and 90% points. Its count includes its share of the bonds, so a formally empty shell has one too.", "Energies are from the Fermi level, and states are counted down to −12 eV, or −17 for Cl 3p. A shell may have gaps between its marks, so its centre is a mean and needn't be a level. Weight in a distant band can pull a mark far out, and the centre too.", "Densities of states are of both spins, and are converged to about 5%, except beside narrow peaks and in dips. Those at the Fermi level are averaged over about 0.1 eV, so beside a steep edge they take in its tail.", "The rest of the states lies in shells that aren't named, such as most elements' outer s, or in no orbital, as between the atoms. Most metals' empty p shells aren't projected on, so their neighbours' counts and shares take in part of that weight.", "The remaining notes are on the crystal's structure and ground state.", "Without a U, r²SCAN+rVV10 can turn an insulating oxide or halide with moments into a metal.", "r²SCAN+rVV10 can give a metal moments that are too large, or that the real one lacks, and can choose the wrong order."], "caution": "The crystal's structure or ground state is in some doubt; see the notes after the results.", "structure": {"cell": {"a": 12.299, "b": 7.302, "c": 6.187, "beta": 103.02}, "sites": [["Ag", "2a", 0, 0, 0], ["Ag", "4f", 0.25, 0.25, 0.5], ["Cl", "4i", 0.1439, 0, 0.6185], ["Cl", "4i", 0.4398, 0, 0.3607], ["Cl", "8j", 0.1334, 0.2429, 0.1274]], "relaxed_in": "r²SCAN+rVV10", "starting_structure": "a calculated one from the Alexandria database"}, "values": {"filled_shells": {"Ag 4d": {"electrons_per_atom": 9.5, "centre_eV": -3.73, "lower_mark_eV": -5.3, "upper_mark_eV": -1.8}, "Cl 3p": {"electrons_per_atom": 5.3, "centre_eV": -2.88, "lower_mark_eV": -5.4, "upper_mark_eV": -1.1}}, "states_at_the_fermi_level_per_eV_per_atom": 0.11, "mean_states_per_eV_per_atom_in_ranges_from_the_fermi_level": {"−1.5 to 0 eV": 0.65, "−0.3 to 0 eV": 0.45, "0 to 0.3 eV": 0.26, "0 to 1.5 eV": 0.18}, "shares_at_the_fermi_level_percent": {"Cl 3p": 66, "Ag 4d": 32, "the rest": 3}, "states_at_the_fermi_level_per_eV_per_atom_of_its_element": {"Ag 4d": 0.13, "Cl 3p": 0.098}}, "ground_state": {"method": "r²SCAN+rVV10", "program": "our DFT code", "energy_above_hull_meV_per_atom": 45, "magnetic_order": "ferrimagnetic"}, "notes_on_the_results": {"notes": ["Within 1.5 eV of the Fermi level the density of states, per eV and atom and averaged over about 0.1 eV, is highest (1.41) at the lower end of that range. Unaveraged, it is under 0.002, as in a gap or a very light band, from about +0.87 to +1.68 eV.", "The remaining notes are on the crystal's structure and ground state.", "The crystal's relaxation began in space group P-1 with 11 atoms in the primitive cell, and ended within 0.03 Å of the higher symmetry of space group C2/m.", "Against the structure on which the magnetic orders were first compared, the lowest one's relaxation strains the crystal by up to 10.1% and shifts atoms by up to 0.50 Å."]}, "run_times": {"this_property": ["Our DFT code, r²SCAN+rVV10 single point with density of states (11 atoms, 6×6×6 k-mesh, 11×11×11 k-mesh for the density of states, spin-polarised): 2.2 min on 16 vCPUs (Intel Xeon)."]}}